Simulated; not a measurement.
{"formula": "KCoF3", "space_group": "Pm-3m", "property": "the optical frequencies, with the atoms that move in each", "method": {"name": "lattice dynamics at Γ, starting from the crystal as relaxed in r²SCAN+D3", "program": "our DFT code", "run_in": "r²SCAN+D3", "as_run": ["Our DFT code calculated the vibrations at Γ from displacements in r²SCAN+D3, for the relaxed crystal, in its magnetic order and averaged over that order's domains."], "in_general": "The harmonic frequencies at the zone centre of the primitive cell are calculated in the ground state's own method and magnetic order, for a metal or an insulator. They leave out the longitudinal shift, anharmonicity and the rest of the zone, so they can't show that a crystal is stable. Against 15 or more crystals' measurements, r²SCAN's and HSE06's highest frequency was typically 2 or 3% off, more if soft. Our DFT code gives the force constants, or VASP the forces on displaced atoms, from which our own scripts take them. The scripts impose the crystal's symmetry and the acoustic sum rule, and find the modes."}, "notes": ["Our DFT code calculated the vibrations at Γ from displacements in r²SCAN+D3, for the relaxed crystal, in its magnetic order and averaged over that order's domains."], "values": {"lowest_optical_vibration_at_Γ_in_cm⁻¹": 134, "highest_vibration_at_Γ_without_the_longitudinal_shift_in_cm⁻¹": 450}, "structure": {"cell": {"a": 4.038}, "sites": [["K", "1a", 0, 0, 0], ["Co", "1b", 0.5, 0.5, 0.5], ["F", "3c", 0, 0.5, 0.5]], "relaxed_in": "r²SCAN+D3", "starting_structure": "a measured one from the Crystallography Open Database"}, "notes_on_the_results": {"notes": ["Optical vibrations at Γ in cm⁻¹, each with the element that has the largest share of its kinetic energy: 134 (×3, 75% K), 172 (×3, 100% F), 219 (×3, 67% F), 450 (×3, 84% F). In a polar crystal these are the transverse frequencies.", "Each element's frequency in cm⁻¹, if one of its atoms moved in every primitive cell, all in step, with the other atoms held, as a root mean square over sites and directions: K 116, Co 225 and F 279. The root mean square of all the frequencies at Γ, with the three acoustic ones as zero, is 244 cm⁻¹."]}, "run_times": {"this_calculation": ["Our DFT code, r²SCAN+D3 finite-difference Γ-point phonons with their ground state (10 atoms, 5×5×5 k-mesh, spin-polarised): 2.8 min on 16 vCPUs (AMD EPYC)."]}}